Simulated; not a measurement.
{"material": "Ge₀.₉₀₆₂₅Sn₀.₀₉₃₇₅/Si₀.₅Ge₀.₅ on Ge(001)", "family": "junctions of silicon, germanium and tin", "design": {"substrate": "Ge", "face": "001", "first": "Ge0.90625Sn0.09375", "second": "Si0.5Ge0.5"}, "junction": "Ge₀.₉₀₆₂₅Sn₀.₀₉₃₇₅/Si₀.₅Ge₀.₅ on Ge(001)", "substrate": "Ge", "face": "001", "method": "VASP. Each layer is strained to the substrate's lattice and relaxed in r²SCAN+rVV10. Its band edges are HSE06's, plus the shift that spin–orbit coupling gives the valence edge in r²SCAN. A superlattice of the two, relaxed in r²SCAN, lines them up. An alloy's conduction edge is the centre of its lowest unfolded valley. Its valence edge comes from the centre of its cell's three top levels, split again by the standard three-band formula, with its parents' calculated splitting under this strain and the cell's own strength of spin–orbit coupling.", "check_against_measurements": {"summary": "Against 19 measured junctions on (001), the barrier for holes missed by 0.10 eV on average, which passed narrowly. Most were measured by only one laboratory each, 17 have pure silicon as one side, and only three differ in tin, by up to 10%. The four barriers for electrons all join silicon to alloys with at most 35% germanium, so those in germanium-rich or tin alloys are unchecked, as are junctions of germanium with its tin alloys, the (110) face and the gaps.", "properties": {"barrier for holes": {"bar": "met", "least_change_taken_as_resolved": "0.2 eV"}, "barrier for electrons": {"bar": "missed, with only four measured junctions against the six needed, though those were 0.05 eV off on average", "least_change_taken_as_resolved": "0.2 eV"}}}, "limits": "The atoms are at rest and the interfaces abrupt. Each layer is taken as coherent and uniform, whether or not it could be grown so. This method's gaps are mostly too small, by up to about 0.3 eV in cubic III–V compounds, 0.5 in cubic II–VI ones and 0.9 in ZnO, so it can close a narrow gap that is really open. Against the centre of the top levels in cells of 256 atoms, in r²SCAN without spin–orbit coupling, an alloy's valence edge was mostly within 0.04 eV, but up to 0.12 too low in alloys of very unlike anions, whose highest, partly localised level lay up to 0.18 above it. The small cell also mixes the valleys, so the conduction edge can lie 0.3 eV above the cell's lowest level, and is then uncertain by about 0.1.", "definition": "A barrier is the step in energy that a carrier meets in passing from the first layer into the second, as the mean of the superlattice's two interfaces. For electrons it is the second layer's conduction edge less the first's, and for holes the first layer's valence edge less the second's.", "barriers_eV": {"HSE06": {"electrons": -0.282, "holes": 0.395}, "HSE06 with spin–orbit coupling": {"electrons": -0.282, "holes": 0.49}}, "alignment_as_calculated": "of type II, with electrons in the second layer and holes in the first, whose edges lie 0.18 eV apart (within the method's error of touching)", "first_layer": {"material": "Ge0.90625Sn0.09375", "cell": "one special quasirandom structure of 32 atoms", "unstrained_a_by_Vegards_law_A": 5.733, "mean_strain_in_plane_percent": -1.45, "strain_along_growth_axis_percent": 1.27, "mean_tensile_stress_in_plane_GPa": -2.1, "mean_bond_lengths_A": {"Ge–Ge": 2.448, "Ge–Sn": 2.568, "Sn–Sn": 2.7}, "band_gap_eV": {"HSE06": 0.573, "HSE06 with spin–orbit coupling": 0.459}, "HSE06_valleys_above_conduction_edge_eV": {"L": [0.03, 0.0, 0.01, 0.01], "Γ": [0.01], "Δ": [0.21, 0.21, 0.43], "X": [0.38, 0.34, 0.55]}, "splitting_of_top_two_valence_bands_from_its_parents_under_this_strain_eV": 0.112, "small_cells_own_highest_level_above_the_valence_edge_eV": 0.022, "structure_before_relaxing": {"cell_A": [[7.99, 0.0, 0.0], [0.0, 7.99, 0.0], [0.0, 0.0, 11.624]], "symbols": ["Ge", "Ge", "Ge", "Ge", "Ge", "Ge", "Ge", "Ge", "Ge", "Ge", "Ge", "Ge", "Ge", "Ge", "Ge", "Ge", "Ge", "Ge", "Ge", "Ge", "Ge", "Ge", "Sn", "Ge", "Ge", "Ge", "Ge", "Ge", "Ge", "Sn", "Ge", "Sn"], "positions_A": [[0.0, 0.0, 0.727], [1.998, 0.0, 2.18], [1.998, 1.998, 3.633], [0.0, 1.998, 5.086], [0.0, 0.0, 6.539], [1.998, 0.0, 7.992], [1.998, 1.998, 9.445], [0.0, 1.998, 10.898], [0.0, 3.995, 0.727], [1.998, 3.995, 2.18], [1.998, 5.993, 3.633], [0.0, 5.993, 5.086], [0.0, 3.995, 6.539], [1.998, 3.995, 7.992], [1.998, 5.993, 9.445], [0.0, 5.993, 10.898], [3.995, 0.0, 0.727], [5.993, 0.0, 2.18], [5.993, 1.998, 3.633], [3.995, 1.998, 5.086], [3.995, 0.0, 6.539], [5.993, 0.0, 7.992], [5.993, 1.998, 9.445], [3.995, 1.998, 10.898], [3.995, 3.995, 0.727], [5.993, 3.995, 2.18], [5.993, 5.993, 3.633], [3.995, 5.993, 5.086], [3.995, 3.995, 6.539], [5.993, 3.995, 7.992], [5.993, 5.993, 9.445], [3.995, 5.993, 10.898]]}, "structure_after_relaxing": {"cell_A": [[7.99, 0.0, 0.0], [0.0, 7.99, 0.0], [0.0, 0.0, 11.611]], "symbols": ["Ge", "Ge", "Ge", "Ge", "Ge", "Ge", "Ge", "Ge", "Ge", "Ge", "Ge", "Ge", "Ge", "Ge", "Ge", "Ge", "Ge", "Ge", "Ge", "Ge", "Ge", "Ge", "Sn", "Ge", "Ge", "Ge", "Ge", "Ge", "Ge", "Sn", "Ge", "Sn"], "positions_A": [[0.034, -0.014, 0.767], [1.982, -0.003, 2.222], [1.981, 1.98, 3.624], [0.018, 1.978, 5.052], [0.019, 0.001, 6.487], [1.981, 0.016, 7.964], [1.992, 1.996, 9.448], [0.098, 1.989, 10.991], [0.018, 4.016, 0.749], [1.982, 3.998, 2.224], [1.996, 6.009, 3.609], [0.031, 6.006, 5.037], [0.1, 3.988, 6.407], [1.977, 3.974, 7.952], [1.918, 5.988, 9.347], [0.026, 6.012, 10.893], [3.966, 0.062, 0.85], [6.01, 0.014, 2.203], [6.01, 1.996, 3.65], [3.977, 1.978, 5.053], [3.978, -0.017, 6.511], [6.011, -0.051, 7.885], [5.983, 1.92, 9.528], [3.885, 1.984, 11.004], [3.98, 3.933, 0.831], [6.01, 3.98, 2.203], [5.993, 5.992, 3.631], [3.962, 6.007, 5.036], [3.887, 4.004, 6.428], [6.003, 4.058, 7.879], [6.089, 6.085, 9.421], [3.986, 6.006, 10.897]]}}, "second_layer": {"material": "Si0.5Ge0.5", "cell": "one special quasirandom structure of 32 atoms", "unstrained_a_by_Vegards_law_A": 5.541, "mean_strain_in_plane_percent": 1.97, "strain_along_growth_axis_percent": -1.7, "mean_tensile_stress_in_plane_GPa": 3.3, "mean_bond_lengths_A": {"Ge–Ge": 2.46, "Si–Ge": 2.417, "Si–Si": 2.378}, "band_gap_eV": {"HSE06": 0.687, "HSE06 with spin–orbit coupling": 0.668}, "HSE06_valleys_above_conduction_edge_eV": {"Δ": [0.37, 0.37, 0.0], "X": [0.49, 0.49, 0.16], "L": [0.5, 0.5, 0.49, 0.49], "Γ": [1.38]}, "splitting_of_top_two_valence_bands_from_its_parents_under_this_strain_eV": 0.217, "small_cells_own_highest_level_above_the_valence_edge_eV": -0.006, "structure_before_relaxing": {"cell_A": [[7.99, 0.0, 0.0], [0.0, 7.99, 0.0], [0.0, 0.0, 10.881]], "symbols": ["Ge", "Si", "Ge", "Ge", "Ge", "Ge", "Si", "Ge", "Si", "Si", "Si", "Ge", "Si", "Ge", "Ge", "Ge", "Ge", "Si", "Si", "Si", "Ge", "Ge", "Ge", "Si", "Si", "Si", "Ge", "Si", "Si", "Ge", "Si", "Si"], "positions_A": [[0.0, 0.0, 0.68], [1.998, 0.0, 2.04], [1.998, 1.998, 3.4], [0.0, 1.998, 4.76], [0.0, 0.0, 6.121], [1.998, 0.0, 7.481], [1.998, 1.998, 8.841], [0.0, 1.998, 10.201], [0.0, 3.995, 0.68], [1.998, 3.995, 2.04], [1.998, 5.993, 3.4], [0.0, 5.993, 4.76], [0.0, 3.995, 6.121], [1.998, 3.995, 7.481], [1.998, 5.993, 8.841], [0.0, 5.993, 10.201], [3.995, 0.0, 0.68], [5.993, 0.0, 2.04], [5.993, 1.998, 3.4], [3.995, 1.998, 4.76], [3.995, 0.0, 6.121], [5.993, 0.0, 7.481], [5.993, 1.998, 8.841], [3.995, 1.998, 10.201], [3.995, 3.995, 0.68], [5.993, 3.995, 2.04], [5.993, 5.993, 3.4], [3.995, 5.993, 4.76], [3.995, 3.995, 6.121], [5.993, 3.995, 7.481], [5.993, 5.993, 8.841], [3.995, 5.993, 10.201]]}, "structure_after_relaxing": {"cell_A": [[7.99, 0.0, 0.0], [0.0, 7.99, 0.0], [0.0, 0.0, 10.894]], "symbols": ["Ge", "Si", "Ge", "Ge", "Ge", "Ge", "Si", "Ge", "Si", "Si", "Si", "Ge", "Si", "Ge", "Ge", "Ge", "Ge", "Si", "Si", "Si", "Ge", "Ge", "Ge", "Si", "Si", "Si", "Ge", "Si", "Si", "Ge", "Si", "Si"], "positions_A": [[0.0, 0.0, 0.74], [2.014, -0.028, 2.07], [2.028, 2.013, 3.378], [-0.031, 2.029, 4.745], [0.0, -0.0, 6.132], [2.016, 0.031, 7.519], [2.029, 2.015, 8.878], [0.031, 2.028, 10.237], [-0.0, 3.995, 0.733], [2.012, 4.024, 2.015], [2.029, 5.978, 3.378], [0.031, 5.961, 4.745], [0.0, 3.995, 6.128], [2.013, 3.964, 7.46], [2.028, 5.976, 8.878], [-0.031, 5.962, 10.237], [3.995, -0.0, 0.68], [5.976, 0.028, 2.07], [5.962, 2.013, 3.378], [4.023, 2.028, 4.743], [3.995, -0.0, 6.072], [5.975, -0.031, 7.519], [5.962, 2.015, 8.878], [3.966, 2.028, 10.234], [3.995, 3.995, 0.679], [5.978, 3.966, 2.015], [5.962, 5.977, 3.378], [3.967, 5.962, 4.743], [3.995, 3.995, 6.073], [5.977, 4.026, 7.46], [5.962, 5.976, 8.878], [4.024, 5.962, 10.234]]}}, "superlattice_before_relaxing": {"cell_A": [[7.99, 0.0, 0.0], [0.0, 7.99, 0.0], [0.0, 0.0, 33.758]], "symbols": ["Ge", "Ge", "Ge", "Ge", "Ge", "Ge", "Ge", "Ge", "Ge", "Ge", "Ge", "Ge", "Ge", "Ge", "Ge", "Ge", "Ge", "Ge", "Ge", "Ge", "Ge", "Ge", "Sn", "Ge", "Ge", "Ge", "Ge", "Ge", "Ge", "Sn", "Ge", "Sn", "Ge", "Ge", "Ge", "Ge", "Ge", "Ge", "Ge", "Ge", "Ge", "Ge", "Ge", "Ge", "Ge", "Ge", "Ge", "Ge", "Ge", "Si", "Ge", "Ge", "Ge", "Ge", "Si", "Ge", "Si", "Si", "Si", "Ge", "Si", "Ge", "Ge", "Ge", "Ge", "Si", "Si", "Si", "Ge", "Ge", "Ge", "Si", "Si", "Si", "Ge", "Si", "Si", "Ge", "Si", "Si", "Ge", "Si", "Ge", "Ge", "Si", "Si", "Si", "Ge", "Ge", "Si", "Si", "Si", "Si", "Si", "Ge", "Si"], "positions_A": [[0.034, 7.976, 0.767], [1.982, 7.987, 2.222], [1.981, 1.98, 3.624], [0.018, 1.978, 5.052], [0.019, 0.001, 6.487], [1.981, 0.016, 7.964], [1.992, 1.996, 9.448], [0.098, 1.989, 10.991], [0.018, 4.016, 0.749], [1.982, 3.998, 2.224], [1.996, 6.009, 3.609], [0.031, 6.006, 5.037], [0.1, 3.988, 6.407], [1.977, 3.974, 7.952], [1.918, 5.988, 9.347], [0.026, 6.012, 10.893], [3.966, 0.062, 0.85], [6.01, 0.014, 2.203], [6.01, 1.996, 3.65], [3.977, 1.978, 5.053], [3.978, 7.974, 6.511], [6.011, 7.939, 7.885], [5.983, 1.92, 9.528], [3.885, 1.984, 11.004], [3.98, 3.933, 0.831], [6.01, 3.98, 2.203], [5.993, 5.992, 3.631], [3.962, 6.007, 5.036], [3.887, 4.004, 6.428], [6.003, 4.058, 7.879], [6.089, 6.085, 9.421], [3.986, 6.006, 10.897], [0.034, 7.976, 12.378], [1.982, 7.987, 13.833], [1.981, 1.98, 15.235], [0.018, 1.978, 16.663], [0.018, 4.016, 12.36], [1.982, 3.998, 13.836], [1.996, 6.009, 15.22], [0.031, 6.006, 16.648], [3.966, 0.062, 12.461], [6.01, 0.014, 13.814], [6.01, 1.996, 15.261], [3.977, 1.978, 16.664], [3.98, 3.933, 12.442], [6.01, 3.98, 13.815], [5.993, 5.992, 15.242], [3.962, 6.007, 16.647], [0.0, 0.0, 18.157], [2.014, 7.962, 19.487], [2.028, 2.013, 20.795], [7.959, 2.029, 22.162], [0.0, 7.99, 23.549], [2.016, 0.031, 24.936], [2.029, 2.015, 26.294], [0.031, 2.028, 27.654], [0.0, 3.995, 18.15], [2.012, 4.024, 19.432], [2.029, 5.978, 20.795], [0.031, 5.961, 22.162], [0.0, 3.995, 23.545], [2.013, 3.964, 24.877], [2.028, 5.976, 26.295], [7.959, 5.962, 27.654], [3.995, 7.99, 18.097], [5.976, 0.028, 19.487], [5.962, 2.013, 20.795], [4.023, 2.028, 22.16], [3.995, 0.0, 23.488], [5.975, 7.96, 24.936], [5.962, 2.015, 26.295], [3.966, 2.028, 27.651], [3.995, 3.995, 18.096], [5.978, 3.966, 19.432], [5.962, 5.977, 20.794], [3.967, 5.962, 22.16], [3.995, 3.995, 23.49], [5.977, 4.026, 24.877], [5.962, 5.976, 26.294], [4.024, 5.962, 27.651], [0.0, 0.0, 29.051], [2.014, 7.962, 30.381], [2.028, 2.013, 31.689], [7.959, 2.029, 33.056], [0.0, 3.995, 29.044], [2.012, 4.024, 30.326], [2.029, 5.978, 31.689], [0.031, 5.961, 33.056], [3.995, 7.99, 28.991], [5.976, 0.028, 30.381], [5.962, 2.013, 31.689], [4.023, 2.028, 33.054], [3.995, 3.995, 28.99], [5.978, 3.966, 30.326], [5.962, 5.977, 31.689], [3.967, 5.962, 33.054]]}, "superlattice_after_relaxing": {"cell_A": [[7.99, 0.0, 0.0], [0.0, 7.99, 0.0], [0.0, 0.0, 33.758]], "symbols": ["Ge", "Ge", "Ge", "Ge", "Ge", "Ge", "Ge", "Ge", "Ge", "Ge", "Ge", "Ge", "Ge", "Ge", "Ge", "Ge", "Ge", "Ge", "Ge", "Ge", "Ge", "Ge", "Sn", "Ge", "Ge", "Ge", "Ge", "Ge", "Ge", "Sn", "Ge", "Sn", "Ge", "Ge", "Ge", "Ge", "Ge", "Ge", "Ge", "Ge", "Ge", "Ge", "Ge", "Ge", "Ge", "Ge", "Ge", "Ge", "Ge", "Si", "Ge", "Ge", "Ge", "Ge", "Si", "Ge", "Si", "Si", "Si", "Ge", "Si", "Ge", "Ge", "Ge", "Ge", "Si", "Si", "Si", "Ge", "Ge", "Ge", "Si", "Si", "Si", "Ge", "Si", "Si", "Ge", "Si", "Si", "Ge", "Si", "Ge", "Ge", "Si", "Si", "Si", "Ge", "Ge", "Si", "Si", "Si", "Si", "Si", "Ge", "Si"], "positions_A": [[-0.015, 7.992, 0.75], [2.013, 8.002, 2.112], [2.018, 1.967, 3.571], [0.021, 1.973, 4.983], [0.024, 0.009, 6.454], [1.977, 0.017, 7.951], [1.989, 1.993, 9.443], [0.105, 1.982, 10.997], [-0.004, 3.991, 0.778], [2.014, 3.982, 2.169], [2.005, 6.02, 3.535], [0.048, 6.011, 4.999], [0.104, 3.98, 6.367], [1.971, 3.97, 7.939], [1.915, 5.99, 9.337], [0.03, 6.018, 10.896], [4.012, -0.002, 0.696], [5.978, -0.012, 2.182], [5.975, 1.993, 3.607], [3.976, 1.975, 5.047], [3.975, 7.971, 6.502], [6.016, 7.942, 7.869], [5.981, 1.917, 9.532], [3.874, 1.975, 11.015], [4.002, 3.995, 0.725], [5.979, 4.003, 2.192], [5.984, 5.993, 3.634], [3.946, 6.012, 5.017], [3.883, 4.008, 6.416], [6.009, 4.057, 7.865], [6.093, 6.09, 9.416], [3.982, 6.013, 10.9], [0.048, 7.974, 12.405], [1.974, 7.979, 13.917], [1.968, 2.018, 15.283], [0.001, 2.028, 16.732], [0.022, 4.018, 12.356], [1.975, 4.01, 13.849], [1.99, 5.975, 15.309], [-0.025, 5.962, 16.704], [3.947, 0.058, 12.498], [6.014, 0.021, 13.826], [6.023, 2.008, 15.272], [3.994, 2.03, 16.67], [3.973, 3.933, 12.446], [6.014, 3.975, 13.804], [5.996, 5.984, 15.226], [4.017, 5.963, 16.685], [-0.007, -0.006, 18.118], [2.009, 7.965, 19.457], [2.024, 2.014, 20.774], [7.959, 2.029, 22.155], [0.002, 7.99, 23.549], [2.016, 0.032, 24.944], [2.03, 2.016, 26.309], [0.034, 2.03, 27.677], [-0.009, 4.001, 18.11], [2.009, 4.023, 19.399], [2.028, 5.978, 20.77], [0.035, 5.962, 22.154], [0.001, 3.996, 23.542], [2.014, 3.963, 24.881], [2.029, 5.974, 26.308], [7.96, 5.959, 27.676], [4.001, 7.995, 18.082], [5.98, 0.024, 19.469], [5.965, 2.013, 20.777], [4.024, 2.029, 22.143], [3.994, 0.001, 23.486], [5.974, 7.959, 24.943], [5.963, 2.016, 26.309], [3.965, 2.03, 27.673], [4.004, 3.993, 18.074], [5.981, 3.971, 19.415], [5.963, 5.978, 20.786], [3.963, 5.962, 22.147], [3.994, 3.995, 23.483], [5.977, 4.027, 24.88], [5.961, 5.973, 26.309], [4.024, 5.959, 27.672], [0.002, -0.001, 29.075], [2.017, 7.959, 30.413], [2.031, 2.005, 31.733], [7.956, 2.006, 33.097], [0.003, 3.995, 29.078], [2.014, 4.025, 30.373], [2.031, 5.983, 31.741], [0.021, 5.982, 33.102], [3.995, 7.989, 29.014], [5.976, 0.029, 30.406], [5.96, 2.008, 31.726], [4.028, 2.006, 33.103], [3.994, 3.995, 29.022], [5.978, 3.964, 30.362], [5.962, 5.979, 31.72], [3.98, 5.982, 33.102]]}, "run_times": ["r²SCAN+rVV10 relaxation of a strained layer in VASP, 2 runs (32 atoms): 1,088 to 2,381 s each on 16 vCPUs (AMD EPYC).", "r²SCAN and HSE06 levels of a strained layer in VASP, 2 runs (32 atoms): 1,509 to 4,188 s each on 16 vCPUs (AMD EPYC).", "r²SCAN levels of a strained layer, without and with spin–orbit coupling, in VASP, 2 runs (32 atoms): 474 to 790 s each on 16 vCPUs (AMD EPYC).", "r²SCAN relaxation of the superlattice in VASP (96 atoms): 1,528 s on 60 vCPUs (AMD EPYC)."]}